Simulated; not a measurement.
{"formula": "TmSc3(BO3)4", "space_group": "P-1", "property": "refractive index and optical absorption", "method": {"name": "r²SCAN by independent particles, moved to HSE06's gap, without excitons, local fields, phonons or spin–orbit coupling", "program": "our DFT code", "known_error": "We have no test with 4f electrons held in the core, and in our tests on 54 other crystals with direct gaps over 1.2 eV, it missed the refractive index measured below the gap by 3% on average."}, "notes": ["The 4f electrons of Tm are held in the core, so every transition from or to them is missing, and the real crystal can absorb light below these onsets.", "The onsets share the error of HSE06's gap. In our tests on 19 crystals other than halides to which it gave over 6 eV, HSE06 missed the measured gap, mostly an edge of absorption, by 0.65 eV on average, and was usually too narrow.", "Coordinates of k are in the reciprocal axes of the conventional cell.", "The remaining notes are on the crystal's structure and ground state.", "Tm is calculated as trivalent, with its 4f electrons held in the core, so their moment and levels are left out. Its PAW file is pslibrary's, regenerated with an added f projector that was set by agreement with VASP.", "Tm's empty 4f level may really lie below the conduction band, and narrow the gap.", "The gap in r²SCAN is usually too narrow, unless a real 4f level lies inside it."], "caution": "The crystal's structure or ground state is in some doubt; see the notes after the results.", "structure": {"cell": {"a": 4.799, "b": 5.871, "c": 7.595, "alpha": 104.92, "beta": 90.06, "gamma": 90.02}, "sites": [["Tm", "1a", 0, 0, 0], ["Sc", "1b", 0, 0, 0.5], ["Sc", "1e", 0.5, 0.5, 0], ["Sc", "1h", 0.5, 0.5, 0.5], ["B", "2i", 0.0019, 0.4951, 0.7473], ["B", "2i", 0.498, 0.9974, 0.2564], ["O", "2i", 0.144, 0.3538, 0.602], ["O", "2i", 0.1493, 0.6319, 0.892], ["O", "2i", 0.2119, 0.9979, 0.2598], ["O", "2i", 0.2859, 0.4968, 0.2506], ["O", "2i", 0.3523, 0.8541, 0.6059], ["O", "2i", 0.3672, 0.149, 0.8895]], "relaxed_in": "r²SCAN", "starting_structure": "a guess, made by putting other elements into another crystal's structure, and relaxing or resizing it with learned potentials"}, "values": {"refractive_index_at_long_wavelengths": 1.8, "electronic_permittivity": 3.23, "refractive_index_at_589_nm": 1.82, "refractive_index_at_589_nm_by_polarisation": {"at 30° from b": 1.78, "at 7° from a": 1.84, "at 45° from c": 1.84}, "birefringence_at_long_wavelengths": 0.065, "birefringence_at_589_nm": 0.067, "abbe_number": 55, "onset_of_direct_absorption_at_1_per_μm_eV": 6.41, "onset_above_band_gap_eV": 0.11, "onset_of_direct_absorption_at_10_per_μm_eV": 6.86, "direct_absorption_at_589_nm_per_μm": 0, "efficiency_of_an_ideal_solar_cell_0.5_μm_thick_by_direct_absorption_percent": 0.0}, "ground_state": {"method": "r²SCAN", "program": "our DFT code", "energy_above_hull_meV_per_atom": 10, "magnetic_order_without_4f_moments": "none"}, "notes_on_the_results": {"notes": ["Every transition is moved up by 1.49 eV, which makes the least direct gap 6.30 eV, as in HSE06. That is also its band gap. The calculated cell is nearly 2 copies of a smaller one, whose bands it folds together, so the least direct gap here may be an indirect gap of that smaller cell.", "The transition across r²SCAN's least direct gap, at the zone-boundary point k = (0.5, −0.5, 0) in this cell's folded zone, is weak: its Kane energy 2|p|²/m is 0.22 eV, as a mean over polarisations. The first transition at that point whose mean Kane energy is 1 eV or more lies 1.28 eV higher.", "Some polarisation reaches 1 per μm at 6.34 eV, and at 6.56 eV all of them do, a spread of 0.22 eV. The first polarisation lies at 29° from b and the last at 52° from c, 79° apart.", "Up to 13 eV, the mean ε₂, smoothed by 0.1 eV, has a peak of 4.3 at 10.3 eV.", "The remaining notes are on the crystal's structure and ground state.", "Learned potentials relaxed some other structures of this formula and put them higher, and DFT didn't calculate them, so one may still be lower."]}, "run_times": {"this_property": ["Our DFT code, HSE06 single point with band energies (20 atoms, 36 k-points, bands at 8 k-points): 2.1 min on 16 vCPUs (Intel Xeon).", "Our DFT code, r²SCAN single point with independent-particle optics (20 atoms, 90 k-points, 134 bands, k·p interpolation between the k-points): 61 s on 16 vCPUs (Intel Xeon).", "Our DFT code, r²SCAN single point with independent-particle optics (20 atoms, 90 k-points, 1 k-point for the optics, 54 empty bands): 17 s on 16 vCPUs (Intel Xeon).", "Together these used 55 vCPU-minutes."]}}